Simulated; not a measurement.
{"formula": "Na7U5Si4O24", "space_group": "P-1", "property": "effective masses", "method": {"name": "r²SCAN+U without spin–orbit coupling or phonons, as the bare bands' conductivity masses, averaged over each edge's carriers at 300 K", "program": "The DFT code and BoltzTraP2 26.3.1"}, "notes": ["A carrier's mass is the harmonic mean over directions.", "The distance to the next band is the least at one k-point, among the states within 0.1 eV of the edge.", "A density-of-states mass is that of one band with both spins which would hold as many carriers.", "The moments are held in their order, which a real crystal may have lost at 300 K. Another order, even of nearly the same energy, can halve or double a heavy mass.", "Values are capped at 50 mₑ. A heavier mass is only rough, and the interpolation's noise can make it far too light.", "These masses can depend strongly on the U, and with the same U two codes differed by a quarter in one of our tests. Real carriers in such a crystal may hop as small polarons, which are left out.", "In reality an actinide's 5f bands are much changed by spin–orbit coupling and by correlation, which are left out, so the figures for any edge that is made of them are only a rough guide.", "Coordinates of k are in the reciprocal axes of the conventional cell.", "The remaining notes are on the crystal's structure and ground state.", "The ground state's moments on uranium are the spins alone, without the orbital moments that spin–orbit coupling brings. The real moments on uranium, and their order, may be quite different, or they may vanish.", "In our tests on UO₂, CeO₂ and CeF₃, the gap in r²SCAN+U was about 1 to 3 eV too narrow (against the measured gaps in Chen and Kaltsoyannis, J. Phys. Chem. C 126, 11426, 2022; Lukens et al., Chemical Science, 2023; and Itoh et al., Journal of Luminescence, 2009).", "With spin–orbit coupling a gap in r²SCAN+U is usually too narrow, so it needn't be nearer the real one than the gap without.", "r²SCAN+U can choose the wrong magnetic order, or give one to a crystal that really has none."], "caution": "Some of these results are doubtful; see the notes after them.", "structure": {"cell": {"a": 6.837, "b": 6.971, "c": 11.849, "alpha": 95.43, "beta": 98.19, "gamma": 91.05}, "sites": [["Na", "1a", 0, 0, 0], ["Na", "2i", 0.2388, 0.4776, 0.0219], ["Na", "2i", 0.2367, 0.5032, 0.5576], ["Na", "2i", 0.2452, 0.011, 0.5503], ["U", "1d", 0.5, 0, 0], ["U", "2i", 0.0512, 0.71, 0.2699], ["U", "2i", 0.328, 0.2156, 0.2835], ["Si", "2i", 0.1504, 0.8062, 0.761], ["Si", "2i", 0.4947, 0.2804, 0.7697], ["O", "2i", -0.0014, 0.3796, 0.2485], ["O", "2i", 0.0077, 0.04, 0.2895], ["O", "2i", 0.0086, 0.7045, 0.1055], ["O", "2i", 0.0927, 0.7164, 0.4339], ["O", "2i", 0.2394, 0.8739, 0.8953], ["O", "2i", 0.2752, 0.2868, 0.7033], ["O", "2i", 0.3109, 0.1493, 0.1067], ["O", "2i", 0.3339, 0.7776, 0.6898], ["O", "2i", 0.3522, 0.2614, 0.444], ["O", "2i", 0.368, 0.5289, 0.2395], ["O", "2i", 0.3811, 0.894, 0.2865], ["O", "2i", 0.4937, 0.2563, 0.9071]], "relaxed_in": "r²SCAN+U (U = 1 eV on uranium)", "starting_structure": "a calculated one from the Materials Project"}, "values": {"electron_mass_mₑ": "over 50", "electron_masses_by_direction_mₑ": {"along a": 43, "along b": "over 50", "normal to the ab plane": "over 50"}, "electron_density_of_states_mass_mₑ": 12, "effective_density_of_conduction_states_at_300_K_per_cm3": 1.1e+21, "conduction_bottom_at": "zone-boundary point k = (0.5, 0.5, −0.5)", "distance_to_the_next_conduction_band_of_its_spin_eV": 0.03, "distance_to_the_conduction_bottom_of_the_other_spin_eV": 0.06, "hole_mass_mₑ": "over 50", "hole_masses_by_direction_mₑ": {"at 2° from a": "over 50", "along b": "over 50", "at 2° from the normal to the ab plane": "over 50"}, "hole_density_of_states_mass_mₑ": 25, "effective_density_of_valence_states_at_300_K_per_cm3": 3.1e+21, "valence_top_at": "Γ", "distance_to_the_next_valence_band_of_its_spin_eV": 0.0, "distance_to_the_valence_top_of_the_other_spin_eV": 0.89}, "ground_state": {"method": "r²SCAN+U", "program": "dft", "energy_above_hull_meV_per_atom": 0, "magnetic_order": "ferrimagnetic", "kind_of_order_is_decided_in_this_method": false}, "notes_on_the_results": {"notes": ["Electrons, whose edge lies at the zone-boundary point k = (0.5, 0.5, −0.5): 43.0 mₑ along a, 180 along b and 6700 normal to the ab plane, with a harmonic mean of 100. Their density-of-states mass, that of one band with both spins which would hold as many carriers as all their valleys do, is 12.4 mₑ. At the edge's own wavevector, the next band of its spin lies 0.08 eV higher. Among the states within 0.1 eV of the edge, that vertical distance falls to about 0.03 eV. The other spin's edge lies about 0.06 eV higher.", "The valence band comes within 0.02 eV of its top at the zone-boundary point k = (0.5, 0.5, −0.5) too.", "Holes, whose edge lies at Γ: 2400 mₑ at 2° from a, 2900 along b and 26000 at 2° from the normal to the ab plane, with a harmonic mean of 3800. Their band comes within 0.02 eV of that edge at the zone-boundary point k = (0.5, 0.5, −0.5), where the gap counts as direct. Their density-of-states mass, that of one band with both spins which would hold as many carriers as all their valleys do, is 24.6 mₑ. Two bands of one spin meet at the edge, to within 5 meV. The other spin's edge lies about 0.89 eV lower.", "HSE06 puts the conduction bottom at zone-boundary point k = (0, 0.5, −0.5), so the electrons' masses may differ from these.", "HSE06 puts the valence top at zone-boundary point k = (0, 0.5, −0.5), so the holes' masses may differ from these.", "The gap of these bands, 1.23 eV, is well under HSE06's, 2.36, so their edges may be other states than the real ones, or have other shapes.", "The remaining notes are on the crystal's structure and ground state.", "The magnetic order is undecided, since the lowest states are too close to rank with confidence.", "The ground state's band edges weren't searched for again with spin–orbit coupling, so its gap with that may be too wide."], "on_the_method": {"known_error": "We have no test on magnets or on bands as narrow as its electrons' and holes', whose masses depend strongly on the functional and the U, and whose real carriers often hop as small polarons."}}, "run_times": {"this_property": ["r²SCAN+U single point with band energies, 4 runs (40 atoms, 96 k-points, spin-polarised): from 3.2 min (bands at 55 k-points) to 6.6 min (bands at 320 k-points) on 16 vCPUs (AMD EPYC), summing to 19 min.", "BoltzTraP2, band interpolation and Boltzmann transport (40 atoms, 18 bands, 55 irreducible k-points): 5 s on 4 vCPUs (AMD EPYC).", "Together these used 5.2 vCPU-hours."]}}